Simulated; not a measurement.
{"formula": "Y6CoBr10", "space_group": "P-1", "property": "Bader charges", "method": {"name": "r²SCAN+rVV10, with Bader's analysis of the density", "program": "our DFT code", "known_error": "In our tests on over 100 crystals, our DFT code's and VASP's mean charges of an element differed by 0.01 e in the median, and by about 0.3 e at most, in perchlorates, where our DFT code's match a calculation with all the electrons."}, "notes": ["Sites are numbered by element in the order of the structure's list, and are given only where an element's atoms differ by 0.05 e or more.", "A Bader charge is not an oxidation state: in a salt it's usually smaller, and in an alloy it also counts how the atoms share the space.", "Our own script averages the atoms' charges, and gives any maximum of the density on a bond between two like atoms of a non-metal or metalloid to those atoms.", "The remaining notes are on the crystal's structure and ground state.", "Without a U, the gap in r²SCAN+rVV10 of a compound with moments on an open d shell can be several times too narrow.", "r²SCAN+rVV10 can choose the wrong magnetic order, or give one to a crystal that really has none."], "caution": "The crystal's structure or ground state is in some doubt; see the notes after the results.", "structure": {"cell": {"a": 7.206, "b": 8.881, "c": 9.031, "alpha": 108.52, "beta": 97.37, "gamma": 105.78}, "sites": [["Y", "2i", 0.0282, 0.7109, 0.9122], ["Y", "2i", 0.1219, 0.0438, 0.7499], ["Y", "2i", 0.3666, 0.1388, 0.1801], ["Co", "1a", 0, 0, 0], ["Br", "2i", 0.0884, 0.3734, 0.8205], ["Br", "2i", 0.2037, 0.7312, 0.6424], ["Br", "2i", 0.2662, 0.0898, 0.4658], ["Br", "2i", 0.362, 0.4671, 0.278], ["Br", "2i", 0.4496, 0.8148, 0.0886]], "relaxed_in": "r²SCAN+rVV10", "starting_structure": "a calculated one from the Materials Project"}, "values": {"mean_charges_e": {"Y": 1.74, "Co": -2.85, "Br": -0.76}, "charges_of_unlike_sites_e": {"Y1": 1.7, "Y2": 1.76, "Y3": 1.77, "Br1": -0.77, "Br2": -0.76, "Br3": -0.77, "Br4": -0.72, "Br5": -0.79}, "mean_basin_volumes_Å3": {"Y": 16.3, "Co": 31.4, "Br": 38.0}}, "ground_state": {"method": "r²SCAN+rVV10", "program": "our DFT code", "energy_above_hull_meV_per_atom": 0, "magnetic_order": "antiferromagnetic", "kind_of_order_is_decided_in_this_method": false}, "notes_on_the_results": {"notes": ["The remaining notes are on the crystal's structure and ground state.", "The magnetic order is undecided, since the lowest states are too close to rank with confidence. The spins lie 7.2 Å or more apart and hardly couple, so they would be paramagnetic at all but the lowest temperatures.", "The gap depends on the order: in r²SCAN+rVV10 and on the same k-points, another state, with a net moment of 1.0 μB per formula unit, has a gap that is 0.10 eV narrower."]}, "run_times": {"this_property": ["Our DFT code, r²SCAN+rVV10 single point with Bader charges (34 atoms, 48 k-points, spin-polarised): 3.1 min on 16 vCPUs (AMD EPYC)."]}}